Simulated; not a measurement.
{"formula": "BaNb2O6", "space_group": "C222_1", "property": "effective masses", "method": {"name": "r²SCAN without spin–orbit coupling or phonons, as the bare bands' conductivity masses, averaged over each edge's carriers at 300 K", "program": "The DFT code and BoltzTraP2 26.3.1"}, "notes": ["A carrier's mass is the harmonic mean over directions.", "The distance to the next band is the least at one k-point, among the states within 0.1 eV of the edge.", "Coordinates of k are in the reciprocal axes of the conventional cell.", "The remaining notes are on the crystal's structure and ground state.", "A real form can lie above another if it is made at high pressure or temperature. DFT can also misrank two forms, as r²SCAN puts rutile above anatase, and hcp Co above bcc.", "In a wide-gap oxide of Ti, V, Nb, Ta, Mo or W, the gap in r²SCAN is typically 0 to 15% below the measured edge of absorption, by our tests."], "caution": "Some of these results are doubtful; see the notes after them.", "structure": {"cell": {"a": 7.821, "b": 12.278, "c": 10.34}, "sites": [["Ba", "4b", 0, 0.0735, 0.25], ["Ba", "4b", 0, 0.6304, 0.25], ["Nb", "8c", 0.2285, 0.3617, 0.0722], ["Nb", "8c", 0.2319, 0.1432, 0.9228], ["O", "4a", 0.1979, 0, 0], ["O", "4a", 0.8091, 0, 0], ["O", "8c", -0.0002, 0.3799, 0.4648], ["O", "8c", -0.0021, 0.1589, 0.6145], ["O", "8c", 0.2197, 0.2009, 0.3914], ["O", "8c", 0.2148, 0.4189, 0.25], ["O", "8c", 0.2192, 0.2035, 0.1078]], "relaxed_in": "r²SCAN", "starting_structure": "a measured one from the Crystallography Open Database"}, "values": {"electron_mass_mₑ": 1.5, "electron_masses_by_direction_mₑ": {"along a": 0.57, "along c": 7.8, "along b": 8.4}, "electron_density_of_states_mass_mₑ": 5.4, "effective_density_of_conduction_states_at_300_K_per_cm3": 3.2e+20, "conduction_bottom_at": "zone-boundary point k = (0, 0, 0.5)", "distance_to_the_next_conduction_band_eV": 0.0, "hole_mass_mₑ": 6.2, "hole_masses_by_direction_mₑ": {"along a": 4.6, "along c": 4.8, "along b": 17}, "hole_density_of_states_mass_mₑ": 7.5, "effective_density_of_valence_states_at_300_K_per_cm3": 5.2e+20, "valence_top_at": "near k = (0.13, 0, 0)", "distance_to_the_next_valence_band_eV": 0.0}, "ground_state": {"method": "r²SCAN", "program": "dft", "energy_above_hull_meV_per_atom": 7, "magnetic_order": "none"}, "notes_on_the_results": {"notes": ["Two bands meet at the conduction bottom.", "HSE06 puts the conduction bottom at zone-boundary point k = (0, 1, 0.5), so the electrons' masses may differ from these.", "The remaining notes are on the crystal's structure and ground state.", "The crystal lies 7 meV per atom above another structure of this formula, a measured one (COD 1534920) in space group P2_1/c."], "on_the_method": {"known_error": "We have no test on bands as narrow as its holes', whose masses depend strongly on the functional, and whose real carriers often hop as small polarons, while in our tests the electrons' masses of 12 semiconductors were 8% off HSE06's."}}, "run_times": {"this_property": ["r²SCAN single point with band energies, 5 runs (36 atoms, 24 k-points): from 46 s (bands at 32 k-points) to 6.7 min (bands at 320 k-points) on 16 vCPUs, summing to 18 min.", "r²SCAN single point with band energies (36 atoms, 24 k-points, bands at 2 k-points): 83 s on 4 vCPUs (Intel Xeon).", "BoltzTraP2, band interpolation and Boltzmann transport (36 atoms, 16 bands, 424 irreducible k-points): 4 s on 4 vCPUs (AMD EPYC).", "Together these used 4.8 vCPU-hours."]}}